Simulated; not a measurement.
{"formula": "W3Rh5", "space_group": "Amm2", "property": "plasma frequency and Fermi velocity", "method": {"name": "r²SCAN", "program": "The DFT code and BoltzTraP2 26.3.1", "known_error": "In our tests on 28 metals, its plasma frequencies missed the measured ones by 13% in the median and were mostly too high, most of all in the magnets Fe and FeSn, at 1.7 and 2.6 times the measured."}, "notes": ["BoltzTraP2 interpolated the bands from 806 irreducible k-points. The sums over the Fermi surface are at 300 K, without spin–orbit coupling. The plasma frequency is Drude's, unscreened. All electrons are taken to have one mean free path λ, which isn't calculated. Correlations that make electrons heavier are left out."], "values": {"plasma_frequency_eV": 4.16, "rms_fermi_velocity_1e5_m_per_s": 3.51, "resistivity_times_mean_free_path_1e-16_ohm_m2": 11.2, "lowest_plasma_frequency_eV": 3.79, "highest_plasma_frequency_eV": 4.36, "resistivity_times_mean_free_path_along_best_axis_1e-16_ohm_m2": 10.8, "resistivity_times_mean_free_path_along_worst_axis_1e-16_ohm_m2": 12.0}, "structure": {"cell": {"a": 4.389, "b": 5.467, "c": 9.567}, "sites": [["W", "2a", 0, 0, 0], ["W", "2a", 0, 0, 0.493], ["W", "2b", 0.5, 0, 0.6669], ["Rh", "2b", 0.5, 0, 0.1632], ["Rh", "4d", 0, 0.2488, 0.2436], ["Rh", "4e", 0.5, 0.2479, 0.9132]], "relaxed_in": "r²SCAN", "starting_structure": "a calculated one, made by putting other elements into a structure from the Materials Project or the Crystallography Open Database and relaxing it with the learned potential PET-OMat"}, "ground_state": {"method": "r²SCAN", "program": "dft", "energy_above_hull_meV_per_atom": 55, "magnetic_order": "none"}, "notes_on_the_results": {"notes": ["The plasma frequency is 4.36 eV along b, 4.31 along c and 3.79 along a, with a root mean square of 4.16. On their own k-mesh, these sums have 0.77 states per eV and atom at the Fermi level.", "The resistivity times λ is 10.8 × 10⁻¹⁶ Ω m² along b, 11.0 along c and 12.0 along a, with a harmonic mean of 11.2."]}, "run_times": {"this_property": ["r²SCAN single point with band energies (8 atoms, 441 k-points, bands at 125 k-points): 16 s on 4 vCPUs (AMD EPYC).", "r²SCAN single point with band energies, 4 runs (8 atoms, 441 k-points): from 15 s (bands at 295 k-points) to 20 s (bands at 320 k-points) on 16 vCPUs (AMD EPYC), summing to 70 s.", "BoltzTraP2, band interpolation and Boltzmann transport, 3 runs (8 atoms, 8 bands): from 6 s (125 irreducible k-points) to 7 s (806 irreducible k-points) on 4 vCPUs (AMD EPYC), summing to 19 s.", "Together these used 21 vCPU-minutes."]}}